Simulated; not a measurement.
{"formula": "Ba2InTaO6", "space_group": "Fm-3m", "property": "lattice thermal conductivity", "of": {"temperature_K": 300}, "method": {"name": "the phonons' Boltzmann equation with three-phonon, four-phonon and isotope scattering, and wave-like tunnelling between branches, on forces from r²SCAN", "program": "The DFT code, phono3py 4.13 and FourPhonon 1.3, with our own scripts for the force constants", "known_error": "In our test of r²SCAN near 300 K on 44 crystals that are bonded in three dimensions, it lay typically 13% above single crystals' measured values and 50% above polycrystals', and one in ten was off by a factor of 2."}, "notes": ["The crystal is taken as perfectly ordered, and any mixing of its elements on one kind of site, as in a solid solution, would usually lower the conductivity, and greatly if their masses differ widely.", "The conductivity is a mean over directions, for the perfect lattice as it is at 0 K, whether or not that survives to this temperature.", "The force constants were fitted to the forces in 52 randomly displaced supercells, with Born charges found by perturbation theory with r²SCAN.", "The strongest bonds set the cubic forces' share, which says little of a loosely held atom.", "The carriers' medians are weighted by the heat that each mode carries, and that of the free path needn't be the product of the other two. These medians follow whichever modes still carry the heat, so more scattering can raise them.", "Branches are counted from the lowest at each wavevector.", "The phonons' mesh has 729 wavevectors, and a listed mode's share of the heat is that of all its equivalent wavevectors together. The modes nearest Γ also stand for the longer waves that the mesh misses, so their shares, and those of the lowest frequencies, depend on the mesh.", "Tunnelling between branches is in the conductivity, and is left out of the shares of the heat and of the medians.", "The grains' walls are taken to scatter every phonon.", "Wavevectors q are in the reciprocal axes of the conventional cell.", "The values leave out spin–orbit coupling.", "The remaining notes are on the crystal's structure and ground state.", "In a wide-gap oxide of Ti, V, Nb, Ta, Mo or W, the gap in r²SCAN is typically 0 to 15% below the measured edge of absorption, by our tests."], "values": {"conductivity_W_per_m_K": 6.7, "isotopically_pure_conductivity_W_per_m_K": 6.7, "conductivity_in_100_nm_grains_W_per_m_K": 5.0, "frequency_below_which_heat_is_carried_in_100_nm_grains_cm-1": {"50%": 120, "90%": 295}, "percent_of_heat_by_the_lowest_three_branches_in_100_nm_grains": 40, "lattice_thermal_diffusivity_mm2_per_s": 2.8, "isochoric_heat_capacity_MJ_per_m3_K": 2.39, "heat_carriers": {"median_free_path_nm": 14, "median_speed_km_per_s": 2.9, "median_lifetime_ps": 6.0, "percent_of_heat_capacity_that_carries_half_the_heat": 2.4}, "frequency_below_which_heat_is_carried_cm-1": {"50%": 83, "90%": 269}, "percent_of_heat_by_frequency_cm-1": {"0 to 50": 27, "50 to 100": 29, "100 to 150": 21, "150 to 200": 9, "200 to 250": 3, "250 to 300": 4, "300 to 350": 2, "over 350": 5}, "percent_of_heat_by_branch": {"1": 13, "2": 15, "3": 25, "4": 1, "5": 2, "6": 1, "7 to 30": 42}, "modes_that_carry_the_most_heat": [{"branch": 3, "at": "q = (1/9, 1/9, 1/9)", "equivalent_wavevectors": 8, "frequency_cm-1": 46, "speed_km_per_s": 5.8, "lifetime_ps": 30, "percent_of_heat": 9.2}, {"branch": 3, "at": "q = (1/3, 1/9, 1/9)", "equivalent_wavevectors": 24, "frequency_cm-1": 83, "speed_km_per_s": 4.7, "lifetime_ps": 13, "percent_of_heat": 5.5}, {"branch": 3, "at": "q = (2/9, 2/9, 0)", "equivalent_wavevectors": 12, "frequency_cm-1": 72, "speed_km_per_s": 5.1, "lifetime_ps": 16, "percent_of_heat": 4.3}, {"branch": 3, "at": "q = (2/9, 0, 0)", "equivalent_wavevectors": 6, "frequency_cm-1": 52, "speed_km_per_s": 5.5, "lifetime_ps": 22, "percent_of_heat": 4.2}, {"branch": 1, "at": "q = (1/9, 1/9, 1/9)", "equivalent_wavevectors": 8, "frequency_cm-1": 26, "speed_km_per_s": 3.2, "lifetime_ps": 30, "percent_of_heat": 2.8}, {"branch": 2, "at": "q = (1/9, 1/9, 1/9)", "equivalent_wavevectors": 8, "frequency_cm-1": 26, "speed_km_per_s": 3.2, "lifetime_ps": 30, "percent_of_heat": 2.8}, {"branch": 1, "at": "q = (2/9, 0, 0)", "equivalent_wavevectors": 6, "frequency_cm-1": 30, "speed_km_per_s": 3.1, "lifetime_ps": 33, "percent_of_heat": 2.1}, {"branch": 2, "at": "q = (2/9, 0, 0)", "equivalent_wavevectors": 6, "frequency_cm-1": 30, "speed_km_per_s": 3.1, "lifetime_ps": 33, "percent_of_heat": 2.1}], "heat_capacity_weighted_anharmonic_linewidth_percent_of_frequency": 2.1, "cubic_forces_at_classical_thermal_displacements_percent_of_harmonic": 15, "four_phonon_percent_of_heat_carrying_phonons_scattering": 14, "tunnelling_percent_of_conductivity": 6}, "structure": {"cell": {"a": 8.305}, "sites": [["Ba", "8c", 0.25, 0.25, 0.25], ["In", "4a", 0, 0, 0], ["Ta", "4b", 0.5, 0.5, 0.5], ["O", "24e", 0.2604, 0, 0]], "relaxed_in": "r²SCAN", "starting_structure": "a calculated one from the Materials Project"}, "ground_state": {"method": "r²SCAN", "program": "dft", "energy_above_hull_meV_per_atom": 0, "magnetic_order": "none"}, "notes_on_the_results": {"notes": ["The conductivity would be 18% higher without four-phonon scattering, and 1% lower in the relaxation-time approximation.", "Our own correction for the longest sound waves, which phono3py's mesh samples poorly, gives 11% of the conductivity.", "Tunnelling isn't calculated again for the mean values without four-phonon scattering, with one isotope of each element and in grains, but is held at 0.38 W/(m K).", "By the fitted force constants, the lowest optical mode at Γ is 72 cm⁻¹, with 100% of its kinetic energy on O; and the lowest mode of the waves that double the cell, at L, is 82 cm⁻¹, moving the atoms mostly across the wavevector, with 77% of its kinetic energy on Ba and 19% on Ta.", "A separate calculation of its harmonic spectrum, by frozen waves, found no imaginary mode at its own wavevectors."]}, "run_times": {"this_property": ["Drawing of randomly displaced supercells: 1 s on 4 vCPUs (Intel Xeon).", "r²SCAN single point, 32 runs: from 15 s (30 atoms, 12 k-points) to 36 s (40 atoms, 12 k-points) on 4 vCPUs (AMD EPYC), summing to 12 min.", "r²SCAN single point, 24 runs (50 atoms): from 8 s (2×2×2 k-mesh) to 19 s (12 k-points) on 16 vCPUs (AMD EPYC), summing to 4.2 min.", "r²SCAN DFPT permittivity and Born charges with their ground state (10 atoms, 4×4×4 k-mesh, further k-points of its own for the field's response): 34 s on 4 vCPUs (AMD EPYC).", "phono3py and FourPhonon, phonon Boltzmann transport with three-phonon scattering and randomly sampled four-phonon processes, after a fit of force constants to given forces (10 atoms, 729 three-phonon q-points): 56 s on 16 vCPUs (AMD EPYC).", "Together these used 2.2 vCPU-hours."]}}